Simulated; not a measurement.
{"property": "XPS core-level shifts at a defect", "host": "hexagonal La₂O₃", "formula": "La2O3", "space_group": "P-3m1", "defect": "Sb on a site of La", "symbol": "Sb_La(-2)", "charge": -2, "series": ["Core-level shifts of Sb in hexagonal La₂O₃", "Core-level shifts of the host's atoms around a guest on a site of La in hexagonal La₂O₃"], "method": "Every value is calculated by DFT, and not measured, in the plane-wave PAW program VASP 6.6.1. The cell has 120 sites, on a lattice from r²SCAN in our DFT code, with one mean-value k-point, a cutoff of 410 eV and the PAW files La, O and Sb_d_GW. The start is the lowest state of this charge in an earlier search of many sites, shapes and spins, in r²SCAN and HSE06. Its relaxation is in the meta-GGA r²SCAN, as a closed shell. That state's bonds, charges and core levels are used to choose at most three atoms, within 5.5 Å of the defect. On that structure, r²SCAN, the screened hybrid HSE06 and the GGA PBEsol give each one's binding energy as the difference of two total energies (ΔSCF), without and with a whole core hole. Its electron leaves the cell, the valence electrons relax, and the atoms and the other core electrons are held. The hole has no spin, and there is no spin–orbit coupling. Such an energy holds a constant of the PAW file, so only its shift is given, from a reference in the same supercell. Our own code aligns each cell with the perfect one by its far atoms' core levels, and takes out the potential of a charged defect's images, as Kumagai and Oba's point charges (Phys. Rev. B 89, 195205) in the crystal's calculated static permittivity. Bader charges are from critic2, with the smooth valence density summed in the whole density's basins, so they can differ from all-electron ones. The warm-ups start from neutral atoms' density, which in a charged cell draws a harmless warning from VASP's mixer (BRMIX).", "definitions": "A positive shift is to a higher binding energy. It's that between two peaks of one sample, with one Fermi level, in the limit of few defects. A defect that moves the Fermi level also moves all the peaks together, which isn't counted. A charged defect's own potential is counted, with no screening by free carriers or by a nearby defect of the other sign. The initial-state part is from the Kohn–Sham core level in the ground state, and the screening part is the rest, which is negative where the electrons screen the hole better than at the reference. The final state is the one that an SCF with a closed shell reached, and there are no satellites, widths or intensities. Few atoms lie beside a dilute defect, so a shift doesn't show that its peak could be seen. A small v is a vacancy.", "lab_check": "This method missed its lab check, whose mark was a mean miss of 25%. On 36 shifts of a host's atom with one or two known bonds changed, r²SCAN's mean miss was 0.63 eV, or 56% of the measured shifts' mean size (59% in HSE06 and 52% in PBEsol). Of the 34 that were measured at 0.3 eV or more, it gave 33 the right sign and 1 almost no shift, but it gave the smaller shift of Si–H in silicon the wrong sign. All are lines of O, C, Si, Ge or As, so no metal's line was checked, and none was measured at a lone defect in a bulk crystal. They are of the same bond at a surface, at an interface or in a film, where its strain, screening and charge differ. Our shift was too large in 13 of the 14 where our defect was charged (mostly O–H), and too small in 15 of the 22 where it was neutral. On 6 shifts between two forms of a guest, mostly in heavily doped or implanted samples, r²SCAN's mean miss was 2.55 eV (89%), with every sign right. Most of that miss is from two shifts in SiO₂ between forms of opposite charge, which it made about 2.5 times too large.", "known_error": "In our tests in r²SCAN, a cell about twice as large moved 35 shifts at 16 charged defects by a mean 0.02 eV (1.5% of their mean size) and at most 0.08, and 12 shifts at 6 neutral ones by a mean 0.04 eV (6%) and at most 0.15, at a deep defect in silicon. A cutoff of 600 eV with harder PAW files for the light elements moved 20 shifts by a mean 0.01 eV (0.7%). Like atoms' core levels in the perfect cells differ by up to 0.04 eV, and mostly by under 0.01, so a shift of under 0.1 eV means little. Searching 47 defects again, with three times the random moves, found a state that was over 0.1 eV lower at 5 of their 154 stable charges (3%), all in oxides.", "lines": [{"line": "Sb 3d", "atom": "Sb2", "which": "the defect's own Sb", "neighbours_in_r²SCAN": "3 O at 2.17 to 2.30 Å", "Bader_charge_in_r²SCAN_e": 0.7, "against": "the line of Sb_La(+2) in the same crystal", "shift_eV": {"r²SCAN": -2.19, "HSE06": -2.22, "PBEsol": -1.95}, "agreement_between_methods": "The three methods agree on the sign. They span 0.27 eV, or 13% of their mean size.", "parts_in_r²SCAN_eV": {"initial_state": -1.88, "screening": -0.31}, "alignment_and_images_included_in_r²SCAN_eV": -0.36, "reference_sites_in_r²SCAN": [{"neighbours": "6 O at 2.02 to 2.07 Å", "Bader_charge_e": 2.91}]}, {"line": "O 1s", "atom": "O3", "which": "the O whose bonds the defect changes most, or one of several such, which is on or near a site of its own, 2.2 Å from the nearest part of the defect", "neighbours_in_r²SCAN": "1 Sb at 2.17 Å, 5 La at 2.54 to 3.00 Å and 1 O at 2.78 Å", "Bader_charge_in_r²SCAN_e": -1.37, "against": "the line of O on the same kind of site in the perfect crystal", "shift_eV": {"r²SCAN": 0.68, "HSE06": 0.66, "PBEsol": 0.64}, "shift_from_the_mean_line_of_all_its_sites_eV": {"r²SCAN": 0.41, "HSE06": 0.4, "PBEsol": 0.38}, "agreement_between_methods": "The three methods agree on the sign. They span 0.04 eV, or 6% of their mean size.", "parts_in_r²SCAN_eV": {"initial_state": 0.7, "screening": -0.02}, "alignment_and_images_included_in_r²SCAN_eV": -0.22, "reference_sites_in_r²SCAN": [{"is_this_atom's": true, "share": 0.33, "neighbours": "6 La at 2.73 Å", "Bader_charge_e": -1.44, "shift_from_the_mean_eV": -0.26}, {"share": 0.67, "neighbours": "4 La at 2.37 to 2.45 Å", "Bader_charge_e": -1.36, "shift_from_the_mean_eV": 0.13}]}, {"line": "O 1s", "atom": "O12", "which": "of the O at and around the defect, the one with the largest negative initial-state shift, which is on or near a site of its own, 3.0 Å from the nearest part of the defect", "neighbours_in_r²SCAN": "5 La at 2.37 to 2.88 Å and 2 O at 2.89 to 3.00 Å", "Bader_charge_in_r²SCAN_e": -1.4, "against": "the line of O on the same kind of site in the perfect crystal", "shift_eV": {"r²SCAN": -0.42, "HSE06": -0.45, "PBEsol": -0.39}, "shift_from_the_mean_line_of_all_its_sites_eV": {"r²SCAN": -0.68, "HSE06": -0.71, "PBEsol": -0.65}, "agreement_between_methods": "The three methods agree on the sign. They span 0.06 eV, or 14% of their mean size.", "parts_in_r²SCAN_eV": {"initial_state": -0.49, "screening": 0.07}, "alignment_and_images_included_in_r²SCAN_eV": -0.22, "reference_sites_in_r²SCAN": [{"is_this_atom's": true, "share": 0.33, "neighbours": "6 La at 2.73 Å", "Bader_charge_e": -1.44, "shift_from_the_mean_eV": -0.26}, {"share": 0.67, "neighbours": "4 La at 2.37 to 2.45 Å", "Bader_charge_e": -1.36, "shift_from_the_mean_eV": 0.13}]}], "structure_in_r²SCAN": {"shape": "One O lies between the sites, with 1 Sb at 2.17 Å, 3 La at 2.33 to 2.46 Å and 3 O at 2.76 to 3.00 Å. One Sb lies 0.79 Å from a 7-fold site of La, with 3 O at 2.17 to 2.30 Å. A 4-fold site of O is empty, 1.16 Å from the O and 2.01 Å from the Sb. Those two atoms are 2.17 Å apart. Of the host's other atoms, these have drawn together: La–O from 3.68 to 2.58 Å. The empty site of O is of kind 2 of 2, which has 4 La at 2.37 to 2.45 Å in the perfect crystal.", "largest_force_eV_per_Å": 0.03, "triplet_above_the_closed_shell_at_this_structure_and_k_point_eV": 1.6, "nearest_and_most_shifted_atoms": {"columns": "atom, x, y and z (Å from the defect's middle), Bader charge (e), and initial-state shift (eV; La 3d, O 1s and Sb 3d) from its own site in the perfect crystal, or for one of the defect's own atoms from its reference", "rows": ["O1 -0.539 0.560 0.544 -1.36 +0.02", "Sb2 0.890 -1.001 0.054 +0.70 -1.88", "O3 -0.382 -2.067 1.446 -1.37 +0.70", "O4 1.628 -3.099 -0.539 -1.36 -0.03", "La5 -0.295 2.843 0.172 +2.07 -0.20", "La6 -2.446 -0.767 0.092 +2.03 -0.20", "La7 -0.298 0.509 2.989 +2.08 -0.15", "La8 -0.370 0.386 -3.176 +2.03 +0.05", "O9 -0.322 2.524 -2.233 -1.38 -0.04", "O10 -2.698 1.803 1.726 -1.40 -0.34", "O11 -2.298 -0.625 -2.295 -1.38 -0.05", "O12 1.811 2.002 1.721 -1.40 -0.49", "O13 3.676 0.492 -0.756 -1.34 -0.47", "La14 -0.426 -4.178 0.027 +2.06 -0.31", "O15 1.683 -0.694 -3.380 -1.37 -0.44", "O16 3.892 -2.044 1.670 -1.41 -0.46", "La17 3.534 2.663 0.022 +2.08 -0.35", "La18 -2.408 3.821 3.114 +2.07 -0.35", "La19 1.658 3.886 3.147 +2.07 -0.52"]}, "references": {"Sb_La(+2)": "One O lies between the sites, with 4 La at 2.29 to 2.54 Å and 3 O at 2.83 to 2.86 Å. One Sb lies on a 7-fold site of La, with 6 O at 2.02 to 2.07 Å. A 4-fold site of O is empty, 1.10 Å from the O and 2.65 Å from the Sb. Those two atoms are 3.76 Å apart. The empty site of O is of kind 2 of 2, which has 4 La at 2.37 to 2.45 Å in the perfect crystal."}, "primitive_cell_Å": ["3.9352 0.0000 0.0000", "-1.9676 3.4080 0.0000", "0.0000 0.0000 6.1270"], "supercell_matrix": [[2, 4, 0], [2, -2, 0], [-1, -2, -2]], "nearest_image_Å": 13.6}, "run_times": ["r²SCAN relaxation in VASP, with core levels and a triplet's single point, 2 runs (120 atoms): 5,158 to 5,598 s each on 16 vCPUs (AMD EPYC).", "r²SCAN relaxation of the perfect cell in VASP, with core levels (120 atoms): 1,021 s on 16 vCPUs (AMD EPYC).", "r²SCAN single point in VASP, and its Bader charges in critic2, 2 runs (120 atoms): 481 to 767 s each on 16 vCPUs (AMD EPYC).", "r²SCAN single points without a core hole and with each, in VASP, from a semilocal warm-up, 3 runs (120 atoms): 1,166 to 3,552 s each on 16 vCPUs (AMD EPYC).", "HSE06 single point without a core hole, in VASP, from a semilocal warm-up, 3 runs (120 atoms): 1,659 to 2,442 s each on 16 vCPUs (AMD EPYC, Intel Xeon).", "HSE06 single point with a core hole, in VASP, from a semilocal warm-up, 6 runs (120 atoms): 1,027 to 2,233 s each on 16 vCPUs (AMD EPYC, Intel Xeon).", "PBEsol single points without a core hole and with each, in VASP, from a semilocal warm-up, 3 runs (120 atoms): 701 to 1,007 s each on 16 vCPUs (AMD EPYC, Intel Xeon).", "PBEsol single point without a core hole, in VASP, from a semilocal warm-up (120 atoms): 292 s on 16 vCPUs (AMD EPYC).", "r²SCAN single point in VASP, for Bader charges, with no result: 3,047 s on 16 vCPUs (AMD EPYC).", "r²SCAN single point in VASP, and its Bader charges in critic2 (120 atoms): 334 s on 32 vCPUs (AMD EPYC)."]}